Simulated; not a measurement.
{"formula": "SrAu2O4", "space_group": "I4_1/a", "property": "doping limits", "method": {"name": "r²SCAN supercells of the charged native defects, at one k-point, corrected for their size, and set against HSE06's band edges", "program": "VASP 6.6.1, with our DFT code for the band edges and the permittivity, and pydefect 0.10.1 for the correction", "known_error": "Where two crystals' limits differed by 0.75 eV or more, the one with the lower value had reached the higher measured carrier density in 26 of 26 p-type pairs, mostly against three oxides, and 36 of 47 n-type ones, and in wide gaps the limits can be too hopeful by 0.7 eV or more."}, "notes": ["The limits are from vacancies of Sr, Au and O; interstitial Sr, Au and O; the antisites O on Sr, O on Au, Sr on O, Au on O, Au on Sr and Sr on Au. Net charges are in brackets, with any spin. With its electrons paired, each is taken at its usual charges, or, if it has none, at growing charges of both signs, up to one that is too great for it, and beyond 4 only as far as its ions' full charges lead. Unpaired electrons are tried where one of those states has a level for them. A listed state needn't be the defect's stable one anywhere in the gap, and at a high charge may include carriers that the host traps beside it. The supercell has 70 atoms, and its images lie 10.2 Å apart. There, at one mean-value k-point, away from Γ, VASP relaxed 71 defect structures with PBEsol, and then, with r²SCAN, each defect's best at each charge that it held. A relaxation stops, often at its first step in the second functional, once it is predicted to gain under 4 meV more in the first or 8 meV in the second, and that gain is counted. One that runs out of steps may have up to 50 meV left. The size correction (after Kumagai and Oba) uses a static permittivity of 8.9 to 10.8 by axis.", "A limit is the Fermi level at which the first of these native defects costs nothing, and says nothing of whether a dopant dissolves or is shallow.", "The remaining notes are on the crystal's structure and ground state.", "In our tests on compounds of Rh, Ir, Pd, Pt or Au with oxygen or a halogen, the gap in r²SCAN was typically 30 to 50% narrower than HSE06's, which may itself be too wide.", "With spin–orbit coupling a gap in r²SCAN is usually too narrow, so it needn't be nearer the real one than the gap without."], "values": {"host_band_gap_eV": 3.25, "p_type_limit_above_valence_band_eV": -0.98, "n_type_limit_below_conduction_band_eV": -0.19, "growth_for_these_limits": "the one that needs the least gas"}, "structure": {"origin_choice": 2, "cell": {"a": 6.213, "c": 10.188}, "sites": [["Sr", "4a", 0, 0.25, 0.125], ["Au", "8d", 0, 0, 0.5], ["O", "16f", 0.151, 0.4692, 0.3268]], "relaxed_in": "r²SCAN", "starting_structure": "a measured one from the Crystallography Open Database"}, "ground_state": {"method": "r²SCAN", "program": "our DFT code", "energy_above_hull_meV_per_atom": 0, "magnetic_order": "none"}, "notes_on_the_results": {"notes": ["Aligned by the mean electrostatic potential, HSE06's valence-band top lies 0.92 eV below r²SCAN's, and its conduction-band bottom 0.43 eV above r²SCAN's, whose gap is 1.90 eV with the supercell's settings. These values leave out spin–orbit coupling, which narrows the ground state's gap by 0.11 eV. In compounds of Au, HSE06's gap may err either way, and the limits with it, which we haven't checked. The chemical potentials are bounded by the crystal's competing phases, calculated in our DFT code with r²SCAN at 0 K, and by O₂ at 1000 K and 1 bar, with free energies from CODATA and the NIST-JANAF tables. Any lower form of its own formula is ignored.", "p-type limit: −0.98 eV, counted from the valence-band top into the gap, and so inside the band. Only with the Fermi level there would interstitial Sr (2+) cost nothing. This is with chemical potentials, counted from the elements at 0 K, of −5.19 eV for Sr, 0.00 eV for Au and −0.88 eV for O, in equilibrium with elemental Au and solid Sr₅Au₂O₈ from the Materials Project. By these energies the crystal can't form from O₂ at 1000 K and 1 bar (−1.10 eV for O), so the growth that needs the least of that gas is taken, whether or not it is the best. For p-type doping it is usually the worst.", "In that growth, with the Fermi level at the valence-band top, the formation energies, in the order in which the donors would pin it, are 1.96 eV for interstitial Sr (2+), 2.53 eV for Sr on O (2+), 5.90 eV for interstitial Au (3+), 1.98 eV for Au on O (+), 2.32 eV for interstitial Au (+), 2.55 eV for Au on Sr (+), 6.11 eV for interstitial Au (2+, spin 1/2), 7.69 eV for O on Sr (2+), 4.43 eV for Sr on O (+, spin 1/2), 6.12 eV for O on Au (+) and 6.96 eV for O on Sr (+, spin 3/2). Where a defect costs more at a greater charge, by these energies it never takes that charge with the Fermi level in the gap. Interstitial Sr (2+) has 5 O at 2.29 to 2.76 Å and 1 Sr at 2.73 Å, and one Sr atom has moved 1.3 Å away from it.", "n-type limit: −0.19 eV, counted from the conduction-band bottom into the gap, and so inside the band. Only with the Fermi level there would Sr on Au (−) cost nothing. In a gap this wide, the error in that edge leaves it open whether n-type doping is hindered. This is in the same growth.", "In that growth, with the Fermi level at the conduction-band bottom, the formation energies, in the order in which the acceptors would pin it, are 0.19 eV for Sr on Au (−), 0.98 eV for the Au vacancy (3−), 1.32 eV for the Sr vacancy (2−), 1.63 eV for the Au vacancy (2−, spin 1/2), 2.76 eV for O on Au (3−), 2.96 eV for O on Au (2−, spin 1/2), 3.16 eV for interstitial O (2−), 3.91 eV for O on Sr (2−), 2.39 eV for Au on Sr (−), 2.98 eV for interstitial O (−, spin 1/2), 3.45 eV for O on Au (−), 3.75 eV for Au on O (−), 3.96 eV for the Sr vacancy (−, spin 1/2) and 5.05 eV for O on Sr (−, spin 1/2). Where a defect costs more at a greater charge, by these energies it never takes that charge with the Fermi level in the gap. Sr on Au (−) has 4 O at 2.36 Å, where Au had 4 O at 2.01 Å.", "The O vacancy (2+), the O vacancy (+), O on Sr (4+), O on Sr (3+), O on Au (3+), O on Au (2+), Sr on O (4+), Sr on O (3+), Au on O (3+) and Au on O (2+) are left out, since each doesn't hold that charge here, and takes electrons from the valence band or from distant atoms. Interstitial Sr (+), O on Sr (4−), O on Sr (3−), O on Au (5−), O on Au (4−), Sr on O (2−), Sr on O (−), Au on O (3−) and Au on O (2−) are left out, since each doesn't hold that charge here, and gives electrons to the conduction band or to distant atoms. Whether a defect holds a charge was tested only in PBEsol or r²SCAN, so a state that is left out might be held with the Fermi level between r²SCAN's band edge and HSE06's. Both limits lie beyond r²SCAN's own band edges, so such a state could pin the Fermi level sooner. A hole or an electron in a wide orbital that is made of a band's own states is taken to move with that band's edge from r²SCAN to HSE06. The formation energies above include that change, which is 1.85 eV for O on Sr (2+), 0.92 eV for O on Sr (+, spin 3/2), 1.85 eV for O on Au (+), 0.92 eV for the Sr vacancy (−, spin 1/2) and 0.43 eV for interstitial O (−, spin 1/2). Far inside a band, a charge state that wasn't calculated can form first. So may one that the defect doesn't hold at the band's edge. Such a limit can therefore be too hopeful, by up to about 1 eV."]}, "run_times": {"this_property": ["Our DFT code, r²SCAN single point (14 atoms, 4×4×4 k-mesh): 8 s on 4 vCPUs (AMD EPYC).", "Our DFT code, HSE06 single point with band energies (14 atoms, 4×4×4 k-mesh, bands at 2 k-points): 44 s on 16 vCPUs (AMD EPYC).", "Our DFT code, r²SCAN single point with band energies (14 atoms, 5×5×5 k-mesh, bands at 4 k-points): 10 s on 4 vCPUs (AMD EPYC).", "Our DFT code, r²SCAN DFPT Γ-point phonons, permittivity and Born charges with their ground state (14 atoms, 75 k-points, further k-points of its own for the field's response): 20 s on 16 vCPUs (AMD EPYC).", "pydefect, finite-size charge corrections, 97 runs: 2 to 4 s each on 4 vCPUs, summing to 3.7 min.", "Its runs, timed or not, include those on the perfect crystal, and any on an element, but not those behind its hull of competing phases."]}}